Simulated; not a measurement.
{"property": "core-level binding energies and their shifts (XPS)", "surface": "bare Si(100), with buckled dimers (p(2×2))", "species": "C2H2 (acetylene), adsorbed whole. 2 of its C are each bonded to 1 Si of the surface.", "structure_from": "r²SCAN+rVV10 in our DFT code relaxed it, after a search with a learned potential. It's the lowest structure found in which the adsorbate stays whole, and its reactions, which may lead lower, weren't searched for. In that functional it lies at -3.04 eV from the clean slab and the free adsorbate.", "series": ["Core levels after adsorption of the C2 hydrocarbons on bare Si(100), with buckled dimers (p(2×2)), changing the order of the C–C bond", "Core levels after adsorption of C2H2 on Si(100), changing how the surface is ended"], "slab": "The slab was cut from the bulk crystal, with 7 atomic layers and an H-capped back. The lowest 2 layers and their H are held. Here its cell has 56 Si, 18 H and 2 C in all, on 1.18 nm², which makes 0.85 of the added species per nm². The p(2×2) buckling stands in for the real face's closely related c(4×2).", "definition": "A binding energy is the energy that takes one electron out of that atom's core shell, with the other electrons relaxed and the nuclei held, as in the main line of an X-ray photoelectron spectrum (XPS). It counts from the clean face's vacuum level, with the substrate's own lines held where they are on the clean face, as spectra are aligned in practice. A measured spectrum counts from the sample's Fermi level, and so lies several eV lower, so it's the distances between the lines here, the substrate's included, that compare with one. A shift is this line less the other, so that a positive one is a higher binding energy. Its initial-state part is the change in the depth of the shell's Kohn–Sham level without a hole, and its final-state part is the rest, which is negative where the hole is better screened. Satellites, multiplets and vibrations are left out.", "method": "Plane-wave PAW DFT in VASP 6.6.1, in r²SCAN, HSE06 and PBEsol, all on that one structure, with a cutoff of 450 eV, real-space projectors, Gaussian smearing of 0.05 eV, a shifted 2×2 mesh, and the Coulomb kernel cut off across the vacuum. The PAW files are Si_GW, H and C. Each energy is the difference of two self-consistent total energies, with and without the hole (ΔSCF). The hole is spherical and has no spin, and the rest of the core is frozen. The runs have no spin. The electron leaves the slab. Our own classical correction turns the thin slab, with a hole in every cell, into a thick solid with one hole. It treats the hole as a charge in a layered dielectric (after Komsa and Pasquarello, Phys. Rev. Lett. 110, 095505, 2013), whose permittivity is the slab's own answer to a field in r²SCAN. With a hole the bands' fillings are held, with few or no empty bands, so VASP's warnings of too few bands and of their order are expected. The energy is minimised until a step gains under 3 meV, or for at most 16 steps (twice, if those still gain over 30), in PBEsol from the ground state's orbitals, and then in each other functional from the last one's. That aims at the state which grows out of the ground state, though where the hole pulls an empty level down, electrons can drift into it. HSE06 took one point of that mesh, plus r²SCAN's change from there to the whole mesh. Charges are Bader's, from critic2, and count the hole's own. They're only a rough guide to a shift, since a hole makes its atom's basin swell, and the border between two atoms of one element moves easily. So a species' gain of Bader electrons overstates what the hole draws from the slab, most of all where its atom is bonded to the surface. A bond here is a distance within about 0.4 Å of the sum of two covalent radii.", "scale": "The calculation gives only differences, so each functional is made to match one measured line of each element, which no shift depends on: C 1s at 290.84 eV in CH4 gas (as given by Wang and Chong, 2025); Si 2p3/2 at 107.1 eV in SiH4 gas (our estimate from the 107.3 eV that Ozaki et al., 2016 give for Si 2p, which we take for the doublet's centre).", "known_errors": "Our lab check was on bare and ended faces of Si, Ge, diamond and SiC, small organic molecules on Si and Ge, and bare III–V faces. r²SCAN missed 31 measured shifts between two lines of one element in one sample by 0.12 eV on average, or 25% of their mean size (HSE06 by 0.12 eV and PBEsol by 0.14 eV), and by 0.6 at most, and had the right sign in 24 of the 25 of 0.2 eV or more. It missed 6 distances between lines of unlike elements by 0.17 eV on average, or 0.06% (HSE06 by 0.16 eV and PBEsol by 0.24 eV), and by 0.3 at most. In a change of those from one species or surface to another it missed by 0.23 eV, or 25% of the changes' mean size. That met our own marks. On the molecules by which we chose the PAW files, r²SCAN's shifts differed on average from those of all-electron PySCF, whose whole core relaxes, by 0.05 eV for C (1%; 10 molecules; 0.03 eV in the final-state part alone) and 0.18 eV for Si (7%; 6 molecules; 0.11 eV in the final-state part alone). In tests on a few insulators and semiconductors, a line moved by 0.03 eV on average and 0.16 at most with the holes twice as far apart, at the same coverage (21 holes, in PBEsol); by 0.03 eV on average and 0.10 at most with a thicker slab (9 holes, in PBEsol); by 0.01 eV on average and 0.08 at most with a finer k-mesh (15 holes, in PBEsol); by 0.03 eV on average and 0.13 at most with a cutoff of 600 eV and exact projectors (9 holes, in r²SCAN). No shift of a surface species from a free molecule was checked against measurements, and such a one also has the error of the face's vacuum level. The lines are for this coverage, and include the field of the species in the other cells. In three PBEsol tests outside metals, a quarter of the coverage moved a line by 0.14 to 0.37 eV, or 14 to 27% of the species' change to the vacuum level. A line also depends on its structure: bonds 0.02 Å shorter moved one molecule's Hf 4f by 0.22 eV.", "substrate": {"about": "Its own lines are of a hole on one atom near the clean slab's middle, which is only 4 Å under its outermost atoms, moved by their initial-state shifts to the mean of that element's atoms there.", "binding_energy_eV": {"Si 2p3/2": {"r²SCAN": 104.24, "HSE06": 104.29, "PBEsol": 104.34}}, "standard_deviation_of_those_atoms'_levels_in_r²SCAN_eV": {"Si": 0.17}, "electronic_permittivity_in_the_slab's_middle_in_r²SCAN": 12.5, "change_of_the_vacuum_level_from_the_clean_face's_in_r²SCAN_eV": -0.37}, "lines": [{"line": "C 1s", "atom": "C1", "which_is": "C in C2H2, bonded to H and C, and to Si of the surface", "atoms_like_it_with_itself": 2, "bond_lengths_ang": {"H": [1.09], "C": [1.35], "surface Si": [1.89]}, "height_over_the_clean_face's_outermost_heavy_atom_ang": 1.5, "doubt": "Its energy was slow to settle, probably as electrons drifted into a level that the hole pulls down. So every functional's value may include some or all of that transfer, and a measured line may be split, or lie higher. ", "binding_energy_eV": {"r²SCAN": 288.78, "HSE06": 288.83, "PBEsol": 288.85}, "shifts": [{"from": "free C2H2's C bonded to H and C", "eV": {"r²SCAN": -2.58, "HSE06": -2.58, "PBEsol": -2.62}, "initial-state_part_in_r²SCAN_eV": 0.84, "final-state_part_in_r²SCAN_eV": -3.42}], "in_r²SCAN": {"bader_charge_without_and_with_the_hole_e": [-0.75, -1.43], "species'_gain_of_bader_electrons_with_the_hole": 0.5, "correction_for_the_hole's_images_already_included_eV": 2.53}}, {"line": "Si 2p3/2", "atom": "Si2", "which_is": "surface Si bonded to 3 Si, and to C of the species", "atoms_like_it_with_itself": 2, "bond_lengths_ang": {"Si": [2.35, 2.35, 2.36], "species C": [1.9]}, "height_over_the_clean_face's_outermost_heavy_atom_ang": -0.4, "binding_energy_eV": {"r²SCAN": 104.12, "HSE06": 104.17, "PBEsol": 104.22}, "shifts": [{"from": "the substrate's own line", "eV": {"r²SCAN": -0.12, "HSE06": -0.12, "PBEsol": -0.12}, "initial-state_part_in_r²SCAN_eV": -0.28, "final-state_part_in_r²SCAN_eV": 0.16}], "in_r²SCAN": {"bader_charge_without_and_with_the_hole_e": [0.67, -0.69], "range_of_the_like_atoms'_initial-state_shifts_from_this_one_eV": [0.0, 0.24], "correction_for_the_hole's_images_already_included_eV": 2.29}}], "agreement_of_the_functionals": {"shifts_whose_sign_they_agree_on": 2, "shifts_whose_sign_they_disagree_on": 0, "their_mean_span": "0.02 eV, or 2% of the shifts' mean size"}, "clean_face's_top_atoms'_binding_energies_in_r²SCAN_eV": ["Si bonded to 3 Si, 0.0 Å deep: 103.74", "Si bonded to 4 Si, 1.5 Å deep: 104.27", "Si bonded to 3 Si, 0.7 Å deep: 104.46"], "structure": {"about": "In Å, with z along the outward normal. The atoms with lines are numbered, and the rest of the species and the slab's nearest atoms follow.", "cell_ang": [[10.872, 0.0, 0.0], [0.0, 10.872, 0.0], [0.0, 0.0, 22.0]], "atoms": ["C1 0.00 0.00 0.00", "Si2 1.33 -1.33 -1.83", "C 0.95 -0.96 -0.01", "H -0.42 0.43 0.91", "H 1.38 -1.38 0.90", "Si -0.34 0.33 -1.83", "Si 0.32 -3.16 -2.92", "Si 3.15 -0.33 -2.92", "Si -0.89 -1.83 -4.44", "Si 1.82 0.88 -4.44"]}, "run_times": ["the ground state of a slab in VASP, in PBEsol and then r²SCAN, with its answer to a field (76 atoms): 538 s on 16 vCPUs (AMD EPYC).", "the ground state of a slab in VASP, in PBEsol and then r²SCAN and then HSE06 (76 atoms): 426 s on 16 vCPUs (Intel Xeon).", "a core hole of a slab in VASP, in PBEsol and then r²SCAN, 2 runs (76 atoms): 276 to 278 s each on 16 vCPUs (AMD EPYC, Intel Xeon).", "a core hole of a slab in VASP, in PBEsol and then r²SCAN and then HSE06, 2 runs (76 atoms): 281 to 646 s each on 16 vCPUs (AMD EPYC, Intel Xeon)."]}